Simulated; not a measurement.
{"formula": "Na6CoF8", "space_group": "Fm-3m", "property": "effective masses", "method": {"name": "r²SCAN+U without spin–orbit coupling or phonons, as the bare bands' conductivity masses, averaged over each edge's carriers at 300 K", "program": "The DFT code and BoltzTraP2 26.3.1"}, "notes": ["The distance to the next band is the least at one k-point, among the states within 0.1 eV of the edge.", "The masses are averaged over magnetic domains.", "A density-of-states mass is that of one band with both spins which would hold as many carriers.", "The moments are held in their order, which a real crystal may have lost at 300 K. Another order, even of nearly the same energy, can halve or double a heavy mass.", "Values are capped at 50 mₑ. A heavier mass is only rough, and the interpolation's noise can make it far too light.", "These masses can depend strongly on the U, and with the same U two codes differed by a quarter in one of our tests. Real carriers in such a crystal may hop as small polarons, which are left out.", "The remaining notes are on the crystal's structure and ground state.", "In our tests on five chlorides and bromides, the gap in r²SCAN with a U was up to 1.5 eV too narrow. We have tested no fluoride, whose gap may be several eV too narrow.", "r²SCAN+U can choose the wrong magnetic order, or give one to a crystal that really has none."], "caution": "Some of these results are doubtful; see the notes after them.", "values": {"electron_mass_mₑ": "over 50", "electron_density_of_states_mass_mₑ": 24, "effective_density_of_conduction_states_at_300_K_per_cm3": 2.9e+21, "conduction_bottom_at": "Γ", "distance_to_the_next_conduction_band_of_its_spin_eV": 0.65, "distance_to_the_conduction_bottom_of_the_other_spin_eV": 0.53, "hole_mass_mₑ": "over 50", "hole_density_of_states_mass_mₑ": 29, "effective_density_of_valence_states_at_300_K_per_cm3": 3.9e+21, "valence_top_at": "X", "distance_to_the_next_valence_band_of_its_spin_eV": 0.0, "distance_to_the_valence_top_of_the_other_spin_eV": 0.74}, "structure": {"cell": {"a": 9.17}, "sites": [["Na", "24d", 0, 0.25, 0.25], ["Co", "4a", 0, 0, 0], ["F", "8c", 0.25, 0.25, 0.25], ["F", "24e", 0.2232, 0, 0]], "relaxed_in": "r²SCAN+U (U = 2.3 eV on Co)", "starting_structure": "a calculated one, made by putting other elements into a structure from the Materials Project or the Crystallography Open Database and relaxing it with the learned potential PET-OMat"}, "ground_state": {"method": "r²SCAN+U", "program": "dft", "energy_above_hull_meV_per_atom": 5, "magnetic_order": "ferromagnetic", "kind_of_order_is_decided_in_this_method": false}, "notes_on_the_results": {"notes": ["Electrons, whose edge lies at Γ: 560 mₑ in all directions. Their density-of-states mass, that of one band with both spins which would hold as many carriers as all their valleys do, is 23.7 mₑ. At the edge's own wavevector, the next band of its spin lies 0.65 eV higher. Among the states within 0.1 eV of the edge, that vertical distance is no smaller. The other spin's edge lies about 0.53 eV higher.", "Holes, whose edge lies at X: 160 mₑ in all directions. Their density-of-states mass, that of one band with both spins which would hold as many carriers as all their valleys do, is 29.0 mₑ. At the edge's own wavevector, the next band of its spin lies 0.05 eV lower. Among the states within 0.1 eV of the edge, that vertical distance falls to zero. The other spin's edge lies about 0.74 eV lower.", "The remaining notes are on the crystal's structure and ground state.", "The magnetic order is undecided, since the lowest states are too close to rank with confidence."], "on_the_method": {"known_error": "We have no test on magnets or on bands as narrow as its electrons' and holes', whose masses depend strongly on the functional and the U, and whose real carriers often hop as small polarons."}}, "run_times": {"this_property": ["r²SCAN+U single point with band energies, 4 runs (15 atoms, 6×6×6 k-mesh, spin-polarised): from 8 s (bands at 44 k-points) to 35 s (bands at 320 k-points) on 16 vCPUs, summing to 76 s.", "BoltzTraP2, band interpolation and Boltzmann transport (15 atoms, 3 bands, 44 irreducible k-points): 3 s on 4 vCPUs (Intel Xeon).", "Together these used 20 vCPU-minutes."]}}